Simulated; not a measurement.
{"formula": "Li8P2Se", "space_group": "Immm", "property": "effective masses", "method": {"name": "r²SCAN without spin–orbit coupling or phonons, as the bare bands' conductivity masses, averaged over each edge's carriers at 300 K", "program": "The DFT code and BoltzTraP2 26.3.1", "known_error": "In our tests against HSE06 with spin–orbit coupling, r²SCAN's mean masses were 8% off for the electrons of 12 semiconductors and 13% off for the holes of nine, which were mostly too light."}, "notes": ["A carrier's mass is the harmonic mean over directions.", "The distance to the next band is the least at one k-point, among the states within 0.1 eV of the edge.", "Coordinates of k are in the reciprocal axes of the conventional cell.", "The remaining notes are on the crystal's structure and ground state.", "The gap in r²SCAN is typically 20 to 30% too narrow, by our tests."], "values": {"electron_mass_mₑ": 0.44, "electron_masses_by_direction_mₑ": {"along a": 0.41, "along b": 0.42, "along c": 0.48}, "electron_density_of_states_mass_mₑ": 0.93, "effective_density_of_conduction_states_at_300_K_per_cm3": 2.2e+19, "conduction_bottom_at": "zone-boundary point k = (0.5, 0, 0.5)", "distance_to_the_next_conduction_band_eV": 0.91, "hole_mass_mₑ": 0.68, "hole_masses_by_direction_mₑ": {"along a": 0.3, "along b": 1.0, "along c": 11}, "hole_density_of_states_mass_mₑ": 1.4, "effective_density_of_valence_states_at_300_K_per_cm3": 4.1e+19, "valence_top_at": "zone-boundary point k = (0, 0, 1)", "distance_to_the_next_valence_band_eV": 0.05}, "structure": {"cell": {"a": 4.191, "b": 5.978, "c": 12.7}, "sites": [["Li", "4g", 0, 0.2864, 0], ["Li", "4i", 0, 0, 0.1815], ["Li", "8l", 0, 0.2313, 0.3421], ["P", "4j", 0.5, 0, 0.323], ["Se", "2b", 0, 0.5, 0.5]], "relaxed_in": "r²SCAN", "starting_structure": "a calculated one from the Alexandria database"}, "ground_state": {"method": "r²SCAN", "program": "dft", "energy_above_hull_meV_per_atom": 39, "magnetic_order": "none"}, "notes_on_the_results": {"notes": ["The conduction band comes within 0.02 eV of its bottom at the zone-boundary point k = (0, 0, 1) too."]}, "run_times": {"this_property": ["r²SCAN single point with band energies (11 atoms, 64 k-points, bands at 65 k-points): 7 s on 4 vCPUs (Intel Xeon).", "r²SCAN single point with band energies, 5 runs (11 atoms, 64 k-points): from 3 s (bands at 256 k-points) to 11 s (bands at 320 k-points) on 16 vCPUs, summing to 36 s.", "BoltzTraP2, band interpolation and Boltzmann transport (11 atoms, 4 bands, 802 irreducible k-points): 39 s on 4 vCPUs (AMD EPYC).", "Together these used 13 vCPU-minutes."]}}